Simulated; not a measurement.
{"formula": "V2Zn2Ga", "space_group": "Cmcm", "property": "plasma frequency and Fermi velocity", "method": {"name": "r²SCAN", "program": "The DFT code and BoltzTraP2 26.3.1", "known_error": "In our tests on 28 metals, its plasma frequencies missed the measured ones by 13% in the median and were mostly too high, most of all in the magnets Fe and FeSn, at 1.7 and 2.6 times the measured."}, "notes": ["BoltzTraP2 interpolated the bands from 663 irreducible k-points. The sums over the Fermi surface are at 300 K, without spin–orbit coupling. The plasma frequency is Drude's, unscreened. All electrons are taken to have one mean free path λ, which isn't calculated. Correlations that make electrons heavier are left out.", "These are the figures of the magnetic order that is given, and can change much with that order."], "caution": "The crystal's structure or ground state is in some doubt; see the notes after the results.", "values": {"plasma_frequency_eV": 3.38, "rms_fermi_velocity_1e5_m_per_s": 3.98, "resistivity_times_mean_free_path_1e-16_ohm_m2": 20.0, "lowest_plasma_frequency_eV": 1.79, "highest_plasma_frequency_eV": 4.1, "resistivity_times_mean_free_path_along_best_axis_1e-16_ohm_m2": 14.0, "resistivity_times_mean_free_path_along_worst_axis_1e-16_ohm_m2": 55.4}, "structure": {"cell": {"a": 4.196, "b": 20.728, "c": 3.254}, "sites": [["V", "4c", 0, 0.1466, 0.25], ["V", "4c", 0, 0.7597, 0.25], ["Zn", "4c", 0, 0.5548, 0.25], ["Zn", "4c", 0, 0.9533, 0.25], ["Ga", "4c", 0, 0.3399, 0.25]], "relaxed_in": "r²SCAN", "starting_structure": "a calculated one from the Alexandria database"}, "ground_state": {"method": "r²SCAN", "program": "dft", "energy_above_hull_meV_per_atom": 53, "magnetic_order": "antiferromagnetic"}, "notes_on_the_results": {"notes": ["The plasma frequency is 4.10 eV along a, 3.78 along c and 1.79 along b, with a root mean square of 3.38. On their own k-mesh, these sums have 0.39 states per eV and atom at the Fermi level.", "The resistivity times λ is 14.0 × 10⁻¹⁶ Ω m² along a, 16.6 along c and 55.4 along b, with a harmonic mean of 20.0.", "The remaining notes are on the crystal's structure and ground state.", "Only some starts reach its moments, and DFT often gives such a metal moments that the real one lacks, so this one's may not be real."]}, "run_times": {"this_property": ["r²SCAN single point with band energies, 5 runs (10 atoms, 624 k-points, spin-polarised): from 38 s (bands at 108 k-points) to 67 s (bands at 663 k-points) on 16 vCPUs (AMD EPYC), summing to 4.4 min.", "BoltzTraP2, band interpolation and Boltzmann transport, 3 runs (10 atoms, 14 bands): from 8 s (108 irreducible k-points) to 9 s (663 irreducible k-points) on 4 vCPUs (Intel Xeon), summing to 25 s.", "Together these used 73 vCPU-minutes."]}}